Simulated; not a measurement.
{"formula": "C9H12CuN4O4", "space_group": "P-1", "property": "magnetic ground state among collinear orders", "method": {"name": "r²SCAN+rVV10", "program": "dft", "known_error": "On insulators without a U in our tests, it told rightly whether a magnet has a net moment or is an antiferromagnet in 124 of 135, missed measured ordered moments by 0.4 μB on average, and gave an order to 9 of 22 that really have none. Its competing phases and elements may have used any of our builds. Put on one zero, their energies agreed within 0.13 meV per atom in nine of ten, but about one magnetic run in fifty ended in another state."}, "notes": ["The moments are spins alone, and a site's is that within a sphere whose radius is about 0.4 of its atom's shortest bond.", "A label such as O1 counts that element's sites, in the structure's order.", "r²SCAN binds monovalent Cu in oxides too weakly against divalent Cu and the metal, by about 0.1 eV for each Cu atom in our test against measurement. So it makes Cu₂O unstable against CuO and Cu, though the real one is stable.", "Without a U, the gap in r²SCAN+rVV10 of a compound with moments on an open d shell can be several times too narrow."], "caution": "Some of these results are doubtful; see the notes after them.", "structure": {"cell": {"a": 6.674, "b": 7.574, "c": 11.668, "alpha": 72.95, "beta": 86.91, "gamma": 77.16}, "sites": [["Cu", "2i", 0.0744, 0.4453, 0.3424], ["C", "2i", 0.0938, 0.1404, 0.7008], ["C", "2i", 0.1796, 0.1124, 0.5311], ["C", "2i", 0.2268, 0.742, 0.9879], ["C", "2i", 0.2534, 0.6175, 0.1158], ["C", "2i", 0.256, 0.0518, 0.4273], ["C", "2i", 0.2895, 0.1563, 0.2216], ["C", "2i", 0.3498, 0.8672, 0.431], ["C", "2i", 0.3857, 0.9757, 0.218], ["C", "2i", 0.4164, 0.8295, 0.3242], ["O", "2i", 0.0896, 0.5809, 0.1713], ["O", "2i", 0.2268, 0.6234, 0.6935], ["O", "2i", 0.2795, 0.2448, 0.9491], ["O", "2i", 0.4282, 0.5582, 0.1624], ["N", "2i", 0.045, 0.3144, 0.6246], ["N", "2i", 0.1008, 0.2959, 0.515], ["N", "2i", 0.1775, 0.0094, 0.6462], ["N", "2i", 0.2276, 0.1943, 0.3241], ["H", "2i", 0.069, 0.1125, 0.7958], ["H", "2i", 0.077, 0.7519, 0.9508], ["H", "2i", 0.1535, 0.3174, 0.905], ["H", "2i", 0.2128, 0.7583, 0.6878], ["H", "2i", 0.243, 0.8837, 0.9861], ["H", "2i", 0.2605, 0.2714, 0.1397], ["H", "2i", 0.3489, 0.6876, 0.9332], ["H", "2i", 0.347, 0.5573, 0.7444], ["H", "2i", 0.3662, 0.7571, 0.5158], ["H", "2i", 0.3831, 0.3178, 0.9148], ["H", "2i", 0.4374, 0.9536, 0.1328], ["H", "2i", 0.4908, 0.6872, 0.3239]], "relaxed_in": "r²SCAN+rVV10", "starting_structure": "a measured one from the Crystallography Open Database"}, "values": {"magnetic_order": "antiferromagnetic", "kind_of_order_is_decided_in_this_method": true, "net_moment_μB_per_formula_unit": 0.0, "site_moments_μB": {"Cu": [0.67, -0.67], "O1": [0.06, -0.06], "N1": [0.05, -0.05], "N2": [0.05, -0.05], "N4": [0.06, -0.06]}, "list_of_orders": [{"order": "spins opposed in all of the Cu–Cu pairs at 4.04 Å, none at 6.67 Å, none at 6.93 Å and all at 7.88 Å", "energy_meV_per_magnetic_atom": -7.5}, {"order": "spins opposed in all of the Cu–Cu pairs at 4.04 Å, all at 6.67 Å, none at 6.93 Å and all at 7.88 Å", "energy_meV_per_magnetic_atom": -7.5}, {"order": "spins opposed in all of the Cu–Cu pairs at 4.04 Å, all at 6.67 Å, all at 6.93 Å and none at 7.88 Å", "energy_meV_per_magnetic_atom": -7.5}, {"order": "spins opposed in all of the Cu–Cu pairs at 4.04 Å, none at 6.67 Å, all at 6.93 Å and none at 7.88 Å", "energy_meV_per_magnetic_atom": -7.5}, {"order": "the ground state's order (spins opposed in all of the Cu–Cu pairs at 4.04 Å, none at 6.67 Å, all at 6.93 Å and all at 7.88 Å)", "energy_meV_per_magnetic_atom": -7.5}, {"order": "parallel spins", "energy_meV_per_magnetic_atom": 0}]}, "ground_state": {"method": "r²SCAN+rVV10", "program": "dft", "energy_above_hull_meV_per_atom": 188}, "notes_on_the_results": {"notes": ["By their coarse meshes of k-points, the list's energies can be several meV off.", "Spins are opposed in all of the Cu–Cu pairs at 4.03 Å. The spins form alternating (001) layers, 3.5 to 7.6 Å apart.", "This is the lowest state found from 17 collinear starts. The list's distances and energies, per Cu, are from rougher runs with fewer k-points, on the structure relaxed from parallel spins. With the two compared states relaxed and with the full k-points, this state lies 7.9 meV per Cu below parallel spins. The list leaves out further states, from −7.5 up."]}}